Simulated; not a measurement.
{"formula": "TiV2Ga", "space_group": "Cmcm", "property": "magnetic ground state among collinear orders", "method": {"name": "r²SCAN", "program": "dft", "known_error": "On metals of V to Ni other than oxides and halides in our tests, it told rightly whether a magnet has a net moment or is an antiferromagnet in 82 of 96, made strong magnets' net moments 14% too large on average, and gave moments to 13 of 22 that have no magnetic order. Its competing phases and elements may have used any of our builds. Put on one zero, their energies agreed within 0.13 meV per atom in nine of ten, but about one magnetic run in fifty ended in another state."}, "notes": ["The moments are spins alone, and a site's is that within a sphere whose radius is about 0.4 of its atom's shortest bond.", "A label such as V1 counts that element's sites, in the structure's order.", "Plain r²SCAN's moments in the antiferromagnetic metals that we tested were about right where the measured ones are large, but 1 to 2 μB too high where those are about 2 μB or less. Plain r²SCAN also gives moments, small or large, to many metals that have no magnetic order."], "caution": "Some of these results are doubtful; see the notes after them.", "structure": {"cell": {"a": 3.165, "b": 18.548, "c": 4.027}, "sites": [["Ti", "4c", 0, 0.1948, 0.25], ["V", "4c", 0, 0.5618, 0.25], ["V", "4c", 0, 0.9504, 0.25], ["Ga", "4c", 0, 0.3394, 0.25]], "relaxed_in": "r²SCAN", "starting_structure": "a calculated one from the Alexandria database"}, "values": {"magnetic_order": "antiferromagnetic", "kind_of_order_is_decided_in_this_method": true, "net_moment_μB_per_formula_unit": 0.0, "site_moments_μB": {"Ti": [0.15, -0.15], "V1": [0.62, -0.62]}, "list_of_orders": [{"order": "the ground state's order (spins opposed in half of the V1–V1 pairs at 3.05 Å)", "energy_meV_per_magnetic_atom": -4.4}, {"order": "no moments", "energy_meV_per_magnetic_atom": 0}]}, "ground_state": {"method": "r²SCAN", "program": "dft", "energy_above_hull_meV_per_atom": 53}, "notes_on_the_results": {"notes": ["By their coarse meshes of k-points, the list's energies can be several meV off.", "Spins are opposed in half of the V1–V1 pairs at 3.05 Å and in all at 3.17 Å. The spins form (111) layers 0.9 to 1.5 Å apart, two up and two down. DFT often gives a metal weak moments that the real one lacks, so this one's may not be real.", "This is the lowest state found from 22 collinear starts. The list's distances and energies, per magnetic atom, are from rougher runs with fewer k-points, on the structure relaxed from parallel spins. With the two compared states relaxed and with the full k-points, this state lies 5.4 meV per magnetic atom below the state without moments. The atoms that count as magnetic here are half of the V.", "In its magnetic order, a distortion shifts atoms by up to 0.01 Å, which is averaged out in the structure that is given."]}}